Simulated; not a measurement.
{"formula": "Rb3Bi2SbTe6", "space_group": "C2/m", "property": "refractive index and optical absorption", "method": {"name": "r²SCAN with spin–orbit coupling, by independent particles, with the shift that would give HSE06's gap without the coupling, and without excitons, local fields or phonons", "program": "dft", "known_error": "In our tests it missed 15 measured gaps of compounds of Tl, Pb or Bi by 0.4 eV on average, mostly too low, and eight refractive indices were 4% too high."}, "notes": ["Each transition is smeared by 0.1 eV, which limits how well an onset is placed.", "The remaining notes are on the crystal's structure and ground state.", "The ground state's two gaps alone don't show whether spin–orbit coupling has inverted the bands.", "Without spin–orbit coupling, the gap in r²SCAN+rVV10 of a compound of Pb, Bi or Po can be far wider than the real one, as it is in PbTe and Bi₂Te₃.", "With spin–orbit coupling a gap in r²SCAN+rVV10 is usually too narrow, unless the bands are inverted, so it needn't be nearer the real one than the gap without."], "caution": "Some of these results are doubtful; see the notes after them.", "values": {"refractive_index_at_long_wavelengths": 3.59, "electronic_permittivity": 12.9, "refractive_index_at_589_nm": 4.12, "refractive_index_at_589_nm_by_polarisation": {"along b": 4.24, "nearly perpendicular to the ab plane": 3.91, "at 5° from a": 4.3}, "birefringence_at_long_wavelengths": 0.659, "birefringence_at_589_nm": 0.391, "abbe_number": null, "onset_of_direct_absorption_at_1_per_μm_eV": 1.09, "onset_above_band_gap_eV": 0.23, "onset_of_direct_absorption_at_10_per_μm_eV": 1.39, "direct_absorption_at_589_nm_per_μm": 29, "efficiency_of_an_ideal_solar_cell_0.5_μm_thick_by_direct_absorption_percent": 23.6}, "structure": {"cell": {"a": 7.844, "b": 13.586, "c": 8.902, "beta": 107.08}, "sites": [["Rb", "2a", 0, 0, 0], ["Rb", "4g", 0, 0.3314, 0], ["Bi", "4h", 0, 0.1664, 0.5], ["Sb", "2d", 0, 0.5, 0.5], ["Te", "4i", 0.2407, 0, 0.7046], ["Te", "8j", 0.2317, 0.3361, 0.7037]], "relaxed_in": "r²SCAN+rVV10", "starting_structure": "a calculated one from the Alexandria database"}, "ground_state": {"method": "r²SCAN+rVV10", "program": "dft", "energy_above_hull_meV_per_atom": 1, "magnetic_order": "none"}, "notes_on_the_results": {"notes": ["Every transition is moved up by 0.21 eV, which without the coupling would make the least direct gap 1.52 eV, as in HSE06. The coupling narrows r²SCAN's least direct gap by 0.50 eV, to 0.80 eV, which the shift makes 1.02 eV. It narrows r²SCAN's band gap by 0.51 eV, and the same change turns the 1.37 eV in HSE06 into 0.86 eV.", "Some polarisation reaches 1 per μm at 1.07 eV, and at 1.36 eV all of them do, a spread of 0.29 eV. The first polarisation lies along a and the last perpendicular to the ab plane, 90° apart.", "Up to 8 eV, the mean ε₂, smoothed by 0.1 eV, has peaks of 18 at 2.7 eV and 14 at 3.8 eV.", "Light of 589 nm lies above the direct gap, so the index there is the real part of a complex one, which we haven't tested and which can change fast with the wavelength. The mean index rises by 0.0324 from 656 to 486 nm, for an Abbe number of 96.3, which doesn't count, since the crystal absorbs at or near those wavelengths.", "Sunlight (AM1.5G) offers 52.1 mA/cm² above the band gap of 0.86 eV, of which a film 500 nm thick on a mirror, with no reflection at its front, absorbs 44.7 by direct transitions. With only the radiative loss of a perfect absorber with that gap, a film's efficiency would be 23.6%.", "Without the coupling, by the same functional and shift, absorption would reach 1 per μm at 1.76 eV, which is 0.39 eV above its band gap of 1.37 eV; at 589 nm the absorption would be 13 per μm and the index 4.69; a film's efficiency would be 21.0%."]}, "run_times": {"this_property": ["r²SCAN single point, 2 runs (12 atoms): 21 s (3×3×3 k-mesh) and 49 s (100 k-points) on 4 vCPUs (Intel Xeon).", "r²SCAN single point with band energies, 2 runs (12 atoms, 3×3×3 k-mesh): 6 s (bands at 65 k-points) and 11 s (bands at 34 k-points) on 16 vCPUs.", "HSE06 single point with band energies (12 atoms, 36 k-points, bands at 5 k-points): 31 s on 32 vCPUs (Intel Xeon).", "r²SCAN+SOC single point with band energies (12 atoms, 3×3×3 k-mesh, with a search for the band edges over many further k-points): 40 s on 16 vCPUs (Intel Xeon).", "r²SCAN+SOC single point with independent-particle optics (12 atoms, 63 k-points, 504-point k-mesh for the optics, 322 bands): 17 min on 16 vCPUs (Intel Xeon).", "r²SCAN single point with independent-particle optics (12 atoms, 63 k-points, 504-point k-mesh for the optics, 161 bands): 86 s on 16 vCPUs (Intel Xeon).", "r²SCAN single point with independent-particle optics (12 atoms, 36 k-points, 161 bands, k·p interpolation between the k-points): 2.9 min on 4 vCPUs (Intel Xeon).", "Together these used 5.6 vCPU-hours."]}}